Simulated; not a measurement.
{"formula": "ZrZnGe", "space_group": "P4/nmm", "property": "plasma frequency and Fermi velocity", "method": {"name": "r²SCAN", "program": "The DFT code and BoltzTraP2 26.3.1", "known_error": "In our tests on 28 metals, its plasma frequencies missed the measured ones by 13% in the median and were mostly too high, most of all in the magnets Fe and FeSn, at 1.7 and 2.6 times the measured."}, "notes": ["BoltzTraP2 interpolated the bands from 1183 irreducible k-points. The sums over the Fermi surface are at 300 K, without spin–orbit coupling. The plasma frequency is Drude's, unscreened. All electrons are taken to have one mean free path λ, which isn't calculated. Correlations that make electrons heavier are left out."], "structure": {"origin_choice": 2, "cell": {"a": 3.827, "c": 7.037}, "sites": [["Zr", "2c", 0.25, 0.25, 0.3497], ["Zn", "2a", 0.75, 0.25, 0], ["Ge", "2c", 0.25, 0.25, 0.7403]], "relaxed_in": "r²SCAN", "starting_structure": "a calculated one from the Alexandria database"}, "values": {"plasma_frequency_eV": 3.24, "rms_fermi_velocity_1e5_m_per_s": 4.77, "resistivity_times_mean_free_path_1e-16_ohm_m2": 24.5, "lowest_plasma_frequency_eV": 2.96, "highest_plasma_frequency_eV": 3.73, "resistivity_times_mean_free_path_along_best_axis_1e-16_ohm_m2": 19.0, "resistivity_times_mean_free_path_along_worst_axis_1e-16_ohm_m2": 28.6}, "ground_state": {"method": "r²SCAN", "program": "dft", "energy_above_hull_meV_per_atom": 56, "magnetic_order": "none"}, "notes_on_the_results": {"notes": ["The plasma frequency is 2.96 eV in the ab plane and 3.73 along c, with a root mean square of 3.24. On their own k-mesh, these sums have 0.30 states per eV and atom at the Fermi level.", "The resistivity times λ is 28.6 × 10⁻¹⁶ Ω m² in the ab plane and 19.0 along c, with a harmonic mean of 24.5.", "The remaining notes are on the crystal's structure and ground state.", "The crystal lies 56 meV per atom above another structure of this formula, one built by analogy with a form of HfCuGe, in space group I4/mmm."]}, "run_times": {"this_property": ["r²SCAN single point with band energies, 5 runs (6 atoms, 400 k-points): from 12 s (bands at 84 k-points) to 27 s (bands at 320 k-points) on 4 vCPUs (Intel Xeon), summing to 91 s.", "r²SCAN single point with band energies, 2 runs (6 atoms, 400 k-points): 9 s (bands at 450 k-points) and 17 s (bands at 1,183 k-points) on 16 vCPUs (Intel Xeon).", "BoltzTraP2, band interpolation and Boltzmann transport, 4 runs (6 atoms, 5 bands): from 5 s (84 irreducible k-points) to 13 s (1,183 irreducible k-points) on 4 vCPUs (AMD EPYC), summing to 29 s.", "Together these used 15 vCPU-minutes."]}}